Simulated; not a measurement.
{"material": "amorphous SiO₂/largely crystalline HfO₂ with an oxide layer of 50% Ge and 50% Lu", "family": "dipole layers between amorphous silica and largely crystalline hafnia", "design": {"dopant": "Ge", "codopant": "Lu", "share": 50}, "added_cations_1e14_per_cm2": {"Ge": 3.63, "Lu": 3.63}, "method": "Learned potentials made this structure. NEP89 quenched the two films, and PET-MAD relaxed them, and then, with every mass set to 25 u, melted the middle of the stack at 5000 K, held it at 3200 K for 4.5 ps, cooled it to 1400 K in 9 ps and then to 100 K, and relaxed it. r²SCAN at 500 eV (PAW, Γ point, dipole correction) then relaxed it for up to 12 steps, towards 0.12 eV/Å. Atoms tagged 0 stayed where the potentials put them, and those tagged 2 moved as one body. The undoped stacks' and crystalline oxides' values were calculated beforehand in the DFT code, with the same PAW files. A threshold shift is the vacuum step of a blank, which is the same stack with a layer of HfO₂, less this stack's.", "check_against_measurements": "This method missed its check: for six elements, differences between mean shifts were 0.32 V off, where 0.25 was allowed and predicting no change gives 0.44. That supports a large change's direction, and not its size. The other quantities are unchecked. No measured shift was compared for Ge. No measured shift was compared for Lu.", "limits": "There is no silicon channel, gate metal or fixed charge, and the layer was put at the interface by hand. The potentials have no explicit long-range electrostatics. PET-MAD's energies favour large dipoles more than r²SCAN's do, so it probably exaggerates differences between layers. The slab's free faces can set its gap. The melt's height is fixed by an assumed volume for each oxide, which the added thickness mostly repeats.", "note": "This is one small glass. Its step scatters from glass to glass by 0.6 to 1.2 V, depending on the layer, so only the mean of many is a prediction. A state's shares are as the DFT code divides it among the atoms, and another division would give other shares.", "zero_of_the_shifts": "The blank only adds HfO₂ to HfO₂, which should shift nothing, yet its vacuum step lies 0.26 ± 0.05 V from that of the stack with no layer, for an unknown cause. So the zero of these shifts is unsure by about that much, and those from the blank were mostly more negative than the measured ones. This layer's mean shift is negative from the blank and positive from the stack with no layer, so the calculation doesn't show which way it moves a threshold.", "threshold_shift_of_all_cells_V": {"mean": -0.124, "standard_error": 0.075, "cells": 124, "mean_from_the_stack_with_no_layer": 0.142}, "r2SCAN": {"vacuum_step_hafnia_less_silica_eV": -0.664, "slab_gap_eV": 3.872, "highest_filled_state_shares": {"O": 0.95, "Si": 0.0, "Hf": 0.05, "Ge": 0.0, "Lu": 0.0}, "lowest_empty_state_shares": {"O": 0.55, "Si": 0.03, "Hf": 0.31, "Ge": 0.09, "Lu": 0.03}, "threshold_shift_V": -1.016, "largest_force_left_eV_per_angstrom": 0.076, "dopants": {"Ge": {"effective_coordination_number": 4.43, "oxygen_bond_angstrom": 1.797, "share_of_its_oxygens_on_Si": 0.22, "share_of_its_oxygens_on_Hf": 0.61}, "Lu": {"effective_coordination_number": 5.21, "oxygen_bond_angstrom": 2.215, "share_of_its_oxygens_on_Si": 0.56, "share_of_its_oxygens_on_Hf": 0.28}}, "Si_O_Si_bridges": 39, "oxygens_on_one_Si": 18, "O_O_bonds": 0}, "structure_from_the_learned_potentials": {"cell_angstrom": [10.5, 10.5, 29.0], "elements": "O O Si O O Si O Si Si O O O Si O O O O O O O O O O Si O O O O O Si Si O Si Si O O O O Si O O O O Si Si O Si Si Si O O Si Si O Si O O O Si O O O Si O Si O O Si O O O Si O O Hf O O O Hf O Hf O O O O O O Hf O O Hf O O O O O Hf O Hf O Hf O Hf O Hf Hf O Hf Hf Hf O Hf O O Hf O O Hf O Hf O Hf O O O O O O O O Hf Hf O Hf O O O O Hf O Hf O O O O O Ge O O O O Ge Ge Lu Lu O O Lu Ge O O O O Lu O O", "tags": "1011100100000111101111000110011001011110001000101000001011010010000110101212212112111221121111211222112222122221212121221122122111121112222112121111111111111111111111", "positions_angstrom": [[6.691, 6.922, 11.023], [4.267, 9.809, 8.724], [4.074, 0.68, 11.981], [0.743, 8.353, 15.312], [0.676, 4.543, 11.761], [1.011, 0.326, 6.677], [6.202, 9.382, 6.804], [7.159, 0.009, 11.959], [4.406, 6.244, 7.146], [1.91, 1.123, 5.576], [3.037, 5.492, 7.536], [6.726, 3.792, 5.116], [10.164, 8.204, 6.564], [1.11, 6.445, 9.936], [8.07, 0.149, 13.298], [2.934, 7.81, 12.253], [7.342, 1.528, 11.296], [7.624, 4.59, 7.534], [2.047, 9.336, 10.329], [3.288, 6.391, 16.383], [5.529, 10.395, 11.995], [3.496, 0.955, 10.438], [8.337, 10.475, 7.794], [10.288, 6.881, 9.106], [7.386, 8.302, 8.843], [1.894, 4.014, 9.324], [7.872, 9.336, 11.121], [5.408, 3.419, 7.398], [9.9, 5.67, 8.1], [2.019, 9.126, 11.965], [4.81, 2.24, 14.572], [10.489, 1.35, 7.382], [3.357, 1.663, 6.102], [1.71, 5.061, 10.556], [8.288, 2.269, 6.463], [3.09, 5.375, 11.361], [10.447, 5.031, 14.894], [4.309, 1.94, 13.038], [7.692, 7.926, 10.331], [9.252, 4.658, 5.612], [2.946, 2.609, 7.383], [0.332, 9.541, 5.951], [8.288, 6.855, 19.054], [2.288, 4.052, 7.712], [7.985, 3.82, 6.144], [8.599, 2.178, 9.098], [7.773, 2.802, 10.351], [4.647, 9.438, 7.183], [2.854, 10.308, 9.333], [0.233, 6.815, 5.929], [1.908, 10.267, 7.901], [6.268, 4.406, 8.387], [8.918, 1.454, 7.701], [4.84, 5.424, 5.78], [6.674, 7.854, 15.082], [10.433, 8.205, 8.178], [2.063, 5.94, 13.79], [6.506, 3.672, 9.792], [7.622, 9.087, 7.458], [9.137, 7.102, 10.258], [4.16, 0.255, 6.33], [5.475, 5.844, 8.354], [10.001, 1.681, 15.92], [4.175, 7.852, 6.936], [10.364, 5.351, 6.568], [8.543, 8.26, 6.405], [1.026, 4.237, 6.711], [3.28, 6.314, 12.692], [4.632, 6.022, 13.498], [4.233, 2.712, 5.186], [2.912, 10.304, 12.665], [5.255, 3.833, 5.801], [0.38, 5.415, 17.902], [6.704, 0.708, 23.823], [9.508, 3.929, 18.517], [6.708, 4.207, 23.833], [1.453, 0.706, 23.824], [6.103, 7.768, 18.028], [2.749, 9.448, 23.455], [0.112, 4.367, 20.19], [8.335, 8.132, 17.596], [9.474, 2.456, 22.064], [5.272, 5.167, 17.79], [10.141, 9.178, 17.613], [5.335, 10.091, 17.537], [9.146, 7.708, 23.876], [6.752, 5.954, 21.872], [3.594, 0.725, 17.65], [8.733, 2.076, 19.372], [6.749, 9.457, 21.866], [6.532, 6.053, 19.432], [3.69, 9.626, 19.161], [9.216, 6.936, 16.108], [4.476, 3.727, 15.06], [6.754, 2.464, 21.87], [1.544, 0.181, 18.014], [1.24, 5.96, 19.665], [1.501, 5.952, 21.872], [2.751, 2.451, 23.458], [6.705, 7.709, 23.825], [6.623, 0.748, 16.403], [0.244, 0.274, 20.159], [8.001, 9.454, 23.45], [4.221, 9.45, 22.064], [0.087, 0.705, 22.35], [8.002, 2.454, 23.454], [2.145, 7.732, 18.292], [8.002, 5.954, 23.457], [2.75, 5.949, 23.459], [0.086, 7.704, 22.351], [3.894, 7.702, 23.882], [4.033, 8.115, 17.322], [3.899, 4.2, 23.884], [8.645, 0.903, 16.477], [5.335, 7.702, 22.354], [7.45, 7.757, 13.677], [4.224, 5.952, 22.071], [9.696, 0.561, 18.546], [1.453, 7.701, 23.827], [0.09, 4.205, 22.354], [5.362, 4.07, 20.121], [5.979, 9.446, 19.552], [9.146, 0.702, 23.875], [9.473, 9.456, 22.058], [7.401, 9.087, 15.908], [3.894, 0.696, 23.877], [1.504, 2.461, 21.87], [5.081, 7.92, 15.418], [7.74, 4.357, 19.454], [3.007, 5.226, 19.405], [4.869, 5.616, 15.469], [5.34, 4.204, 22.358], [7.878, 9.865, 18.762], [6.809, 2.514, 19.725], [3.572, 2.604, 18.296], [4.226, 2.454, 22.07], [1.5, 9.452, 21.868], [9.149, 4.203, 23.878], [5.335, 0.702, 22.352], [0.471, 7.76, 20.238], [1.66, 9.305, 19.72], [1.457, 4.204, 23.832], [8.491, 4.261, 16.822], [9.474, 5.954, 22.068], [8.388, 3.764, 11.507], [6.842, 6.282, 15.713], [1.13, 9.626, 16.466], [6.376, 2.043, 17.814], [7.866, 4.612, 14.048], [0.546, 0.491, 15.51], [4.421, 1.21, 15.786], [0.454, 5.476, 13.251], [4.168, 4.16, 18.768], [8.126, 2.503, 13.394], [1.106, 6.427, 16.188], [2.957, 9.551, 16.386], [9.747, 2.497, 14.602], [9.529, 8.789, 13.823], [8.59, 5.344, 15.506], [0.524, 9.144, 12.48], [9.754, 6.7, 12.951], [5.663, 0.817, 20.201], [10.438, 2.306, 17.398], [7.892, 5.85, 12.295], [5.475, 7.627, 20.313], [6.446, 1.954, 14.67]]}, "structure_after_r2SCAN": {"cell_angstrom": [10.5, 10.5, 29.0], "elements": "O O Si O O Si O Si Si O O O Si O O O O O O O O O O Si O O O O O Si Si O Si Si O O O O Si O O O O Si Si O Si Si Si O O Si Si O Si O O O Si O O O Si O Si O O Si O O O Si O O Hf O O O Hf O Hf O O O O O O Hf O O Hf O O O O O Hf O Hf O Hf O Hf O Hf Hf O Hf Hf Hf O Hf O O Hf O O Hf O Hf O Hf O O O O O O O O Hf Hf O Hf O O O O Hf O Hf O O O O O Ge O O O O Ge Ge Lu Lu O O Lu Ge O O O O Lu O O", "tags": "1011100100000111101111000110011001011110001000101000001011010010000110101212212112111221121111211222112222122221212121221122122111121112222112121111111111111111111111", "positions_angstrom": [[6.65, 6.702, 10.835], [4.267, 9.809, 8.724], [3.909, 0.522, 11.916], [0.586, 7.83, 15.081], [0.535, 4.393, 11.589], [1.011, 0.326, 6.677], [6.202, 9.382, 6.804], [7.003, -0.145, 11.898], [4.406, 6.244, 7.146], [1.91, 1.123, 5.576], [3.037, 5.492, 7.536], [6.726, 3.792, 5.116], [10.164, 8.204, 6.564], [1.109, 6.4, 9.916], [7.847, -0.008, 13.271], [2.865, 7.556, 12.287], [7.235, 1.36, 11.191], [7.624, 4.59, 7.534], [2.109, 9.091, 10.256], [3.187, 5.982, 16.233], [5.378, 10.263, 11.891], [3.305, 0.869, 10.412], [8.337, 10.475, 7.794], [10.288, 6.881, 9.106], [7.386, 8.302, 8.843], [1.83, 3.938, 9.27], [7.755, 9.146, 11.166], [5.408, 3.419, 7.398], [9.9, 5.67, 8.1], [1.985, 8.863, 11.889], [4.571, 1.988, 14.481], [10.489, 1.35, 7.382], [3.357, 1.663, 6.102], [1.629, 4.964, 10.493], [8.288, 2.269, 6.463], [3.009, 5.167, 11.312], [10.225, 4.606, 14.681], [4.083, 1.789, 12.937], [7.658, 7.784, 10.29], [9.252, 4.658, 5.612], [2.946, 2.609, 7.383], [0.332, 9.541, 5.951], [7.965, 6.323, 18.841], [2.288, 4.052, 7.712], [7.985, 3.82, 6.144], [8.599, 2.178, 9.098], [7.706, 2.692, 10.345], [4.647, 9.438, 7.183], [2.812, 10.196, 9.316], [0.233, 6.815, 5.929], [1.908, 10.267, 7.901], [6.268, 4.406, 8.387], [8.918, 1.454, 7.701], [4.84, 5.424, 5.78], [6.45, 7.595, 14.902], [10.433, 8.205, 8.178], [1.902, 5.612, 13.706], [6.486, 3.629, 9.778], [7.622, 9.087, 7.458], [9.139, 7.075, 10.231], [4.16, 0.255, 6.33], [5.475, 5.844, 8.354], [9.738, 1.149, 15.749], [4.175, 7.852, 6.936], [10.364, 5.351, 6.568], [8.543, 8.26, 6.405], [1.026, 4.237, 6.711], [3.175, 6.034, 12.686], [4.542, 5.662, 13.434], [4.233, 2.712, 5.186], [2.816, 10.071, 12.602], [5.255, 3.833, 5.801], [0.159, 4.81, 17.72], [6.409, 0.078, 23.604], [9.224, 3.35, 18.301], [6.412, 3.577, 23.614], [1.158, 0.076, 23.605], [5.735, 7.331, 17.816], [2.454, 8.818, 23.236], [-0.152, 3.699, 19.991], [7.99, 7.608, 17.38], [9.179, 1.825, 21.845], [5.142, 4.615, 17.575], [9.784, 8.674, 17.436], [5.028, 9.688, 17.325], [8.851, 7.077, 23.657], [6.457, 5.324, 21.653], [3.3, 0.302, 17.434], [8.421, 1.517, 19.143], [6.454, 8.827, 21.647], [6.271, 5.477, 19.271], [3.37, 9.013, 18.902], [9.142, 6.475, 16.066], [4.19, 3.434, 15.025], [6.458, 1.834, 21.651], [1.246, -0.297, 17.843], [0.962, 5.259, 19.504], [1.206, 5.322, 21.653], [2.456, 1.821, 23.239], [6.41, 7.078, 23.606], [6.317, 0.358, 16.187], [-0.069, -0.324, 19.97], [7.706, 8.824, 23.231], [3.926, 8.82, 21.845], [-0.208, 0.075, 22.131], [7.706, 1.823, 23.235], [1.646, 7.536, 17.626], [7.706, 5.324, 23.238], [2.455, 5.319, 23.24], [-0.209, 7.074, 22.132], [3.599, 7.071, 23.663], [3.785, 7.813, 17.001], [3.604, 3.57, 23.665], [8.304, 0.571, 16.33], [5.04, 7.072, 22.135], [7.254, 7.501, 13.53], [3.928, 5.322, 21.852], [9.407, 0.013, 18.336], [1.158, 7.071, 23.608], [-0.205, 3.575, 22.135], [5.034, 3.502, 19.9], [5.69, 8.878, 19.353], [8.851, 0.072, 23.656], [9.178, 8.826, 21.84], [7.148, 8.793, 15.768], [3.599, 0.066, 23.658], [1.208, 1.831, 21.652], [4.857, 7.634, 15.175], [7.476, 3.787, 19.299], [2.806, 4.9, 19.008], [4.811, 5.244, 15.43], [5.045, 3.574, 22.139], [7.575, 9.317, 18.6], [6.512, 1.952, 19.533], [3.172, 2.212, 18.022], [3.931, 1.824, 21.852], [1.204, 8.822, 21.649], [8.854, 3.572, 23.659], [5.04, 0.072, 22.133], [0.317, 7.112, 19.957], [1.346, 8.765, 19.473], [1.162, 3.574, 23.613], [8.236, 3.807, 16.636], [9.179, 5.324, 21.849], [8.303, 3.581, 11.554], [6.74, 6.122, 15.697], [0.9, 8.986, 16.392], [6.008, 1.596, 17.644], [7.526, 4.348, 14.027], [0.066, -0.213, 15.358], [4.166, 0.872, 15.601], [0.279, 5.223, 13.116], [3.922, 3.69, 18.492], [7.948, 2.267, 13.364], [0.971, 5.945, 16.05], [2.709, 9.291, 16.091], [9.633, 2.052, 14.467], [9.499, 8.578, 13.711], [8.465, 4.973, 15.402], [0.457, 8.881, 12.319], [9.56, 6.443, 12.892], [5.329, 0.244, 19.984], [10.219, 1.765, 17.212], [7.638, 5.654, 12.298], [5.211, 7.036, 20.113], [6.197, 1.718, 14.558]]}, "run_times": ["melt and quench of 2 cells with the learned potential PET-MAD, 64 runs (166 atoms): 2,081 to 5,269 s each on 4 vCPUs (AMD EPYC, Intel Xeon).", "r²SCAN relaxation, 128 runs (166 atoms): 111 to 739 s each on 16 vCPUs (AMD EPYC, Intel Xeon).", "HSE06 single point, 4 runs (166 atoms): 415 to 2,049 s each on 16 vCPUs (AMD EPYC, Intel Xeon)."]}